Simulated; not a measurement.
{"formula": "C9H12Br2CuN4O3", "space_group": "P-1", "property": "refractive index and optical absorption", "method": {"name": "r²SCAN+rVV10 by independent particles, moved to HSE06's gap, without excitons, local fields, phonons or spin–orbit coupling", "program": "dft", "known_error": "We have no test on magnets, and in our tests on 54 other crystals with direct gaps over 1.2 eV, it missed the refractive index measured below the gap by 3% on average."}, "notes": ["The onsets share the error of HSE06's gap. In our tests on nine magnetic oxides of copper, HSE06's gap was always wider than the measured one, by 1.4 eV on average.", "Coordinates of k are in the reciprocal axes of the conventional cell.", "The remaining notes are on the crystal's structure and ground state.", "r²SCAN binds monovalent Cu in oxides too weakly against divalent Cu and the metal, by about 0.1 eV for each Cu atom in our test against measurement. So it makes Cu₂O unstable against CuO and Cu, though the real one is stable. r²SCAN binds monovalent Cu in halides too weakly against divalent Cu and the metal, by 0.3 to 0.5 eV for each Cu atom in our tests against measurement. So it makes the real CuCl, CuBr and CuI unstable, and halides with less Cu too stable.", "Without a U, the gap in r²SCAN+rVV10 of a compound with moments on an open d shell can be several times too narrow.", "r²SCAN+rVV10 can choose the wrong magnetic order, or give one to a crystal that really has none."], "caution": "Some of these results are doubtful; see the notes after them.", "values": {"refractive_index_at_long_wavelengths": 1.86, "electronic_permittivity": 3.46, "refractive_index_at_589_nm": 1.94, "refractive_index_at_589_nm_by_polarisation": {"at 45° from b": 1.65, "at 29° from a": 2.0, "at 42° from c": 2.15}, "birefringence_at_long_wavelengths": 0.422, "birefringence_at_589_nm": 0.505, "abbe_number": null, "onset_of_direct_absorption_at_1_per_μm_eV": 2.68, "onset_above_band_gap_eV": 0.01, "onset_of_direct_absorption_at_10_per_μm_eV": 3.32, "direct_absorption_at_589_nm_per_μm": 0, "efficiency_of_an_ideal_solar_cell_0.5_μm_thick_by_direct_absorption_percent": 5.2}, "structure": {"cell": {"a": 7.5, "b": 8.684, "c": 10.546, "alpha": 95.03, "beta": 97.17, "gamma": 108.29}, "sites": [["Cu", "2i", 0.228, 0.2323, 0.1845], ["C", "2i", 0.0219, 0.9603, 0.3028], ["C", "2i", 0.0284, 0.8578, 0.4007], ["C", "2i", 0.0957, 0.3409, 0.9705], ["C", "2i", 0.1559, 0.0705, 0.7791], ["C", "2i", 0.1746, 0.9786, 0.8841], ["C", "2i", 0.2089, 0.875, 0.4845], ["C", "2i", 0.3012, 0.2888, 0.6602], ["C", "2i", 0.3174, 0.1989, 0.7593], ["C", "2i", 0.4932, 0.754, 0.1552], ["O", "2i", 0.1811, 0.0707, 0.2969], ["O", "2i", 0.252, 0.3676, 0.043], ["O", "2i", 0.3774, 0.8499, 0.1921], ["N", "2i", 0.0344, 0.86, 0.9088], ["N", "2i", 0.0622, 0.7796, 0.0097], ["N", "2i", 0.0784, 0.426, 0.874], ["N", "2i", 0.1312, 0.2573, 0.5853], ["H", "2i", 0.0457, 0.5899, 0.1853], ["H", "2i", 0.1273, 0.3277, 0.5108], ["H", "2i", 0.1906, 0.816, 0.0739], ["H", "2i", 0.1855, 0.8003, 0.5624], ["H", "2i", 0.1959, 0.5147, 0.8579], ["H", "2i", 0.284, 1.0033, 0.5227], ["H", "2i", 0.3019, 0.8357, 0.4264], ["H", "2i", 0.3118, 0.011, 0.9461], ["H", "2i", 0.4189, 0.3869, 0.6381], ["H", "2i", 0.4125, 0.6283, 0.1638], ["H", "2i", 0.4502, 0.9669, 0.209], ["H", "2i", 0.4903, 0.2408, 0.946], ["Br", "2i", 0.1924, 0.4668, 0.3485], ["Br", "2i", 0.4366, 0.7465, 0.789]], "relaxed_in": "r²SCAN+rVV10", "starting_structure": "a measured one from the Crystallography Open Database"}, "ground_state": {"method": "r²SCAN+rVV10", "program": "dft", "energy_above_hull_meV_per_atom": 213, "magnetic_order": "antiferromagnetic", "kind_of_order_is_decided_in_this_method": false}, "notes_on_the_results": {"notes": ["Every transition is moved up by 1.40 eV, which makes the least direct gap 2.68 eV, as in HSE06. That is also its band gap, to within 0.02 eV.", "The transition across r²SCAN+rVV10's least direct gap, at the zone-boundary point k = (0.5, 0, 0), is forbidden or nearly so: its Kane energy 2|p|²/m is under 0.01 eV. The first transition at that point whose mean Kane energy is 1 eV or more lies 2.19 eV higher.", "Some polarisation reaches 1 per μm at 2.68 eV, and at 3.32 eV all of them do, a spread of 0.65 eV. The first polarisation lies at 29° from a and the last at 27° from b, 54° apart. In between, the strongest absorption falls back to 0.00 per μm, at 3.02 eV.", "Up to 10 eV, the mean ε₂, smoothed by 0.1 eV, has peaks of 2.2 at 3.6 eV, 2.9 at 4.8 eV, 2.2 at 5.4 eV and 2.3 at 8.5 eV.", "The mean index rises by 0.0962 from 656 to 486 nm, for an Abbe number of 9.8, which doesn't count, since the crystal absorbs at or near those wavelengths.", "Sunlight (AM1.5G) offers 4.4 mA/cm² above the band gap of 2.66 eV, of which a film 500 nm thick on a mirror, with no reflection at its front, absorbs 2.4. With only the radiative loss of a perfect absorber with that gap, a film's efficiency would be 5.2%. That is as uncertain as the absorption near the edge.", "The shift exceeds the gap that it corrects, so the strength of the absorption near the edge is uncertain. Where that absorption is strong, the index is uncertain too, even at long wavelengths. In a magnet one shift for all transitions is crude, and those within an ion's own shell, which colour many such crystals, are missing. Local fields, which are strong in a molecule or a molecular ion, would lower the index most along its bonds, and can halve the birefringence, though they hardly changed a carbonate's.", "The remaining notes are on the crystal's structure and ground state.", "The magnetic order is undecided, since the lowest states are too close to rank with confidence."]}, "run_times": {"this_property": ["HSE06 single point with band energies (62 atoms, 12 k-points, bands at 6 k-points, spin-polarised): 80 s on 32 vCPUs (AMD EPYC).", "r²SCAN+rVV10 single point with independent-particle optics (62 atoms, 60 k-points, 272 bands, k·p interpolation between the k-points, spin-polarised): 5.6 min on 16 vCPUs (AMD EPYC).", "r²SCAN+rVV10 single point with independent-particle optics (62 atoms, 60 k-points, 1 k-point for the optics, 75 empty bands, spin-polarised): 4.7 min on 16 vCPUs (AMD EPYC).", "Together these used 3.4 vCPU-hours."]}}